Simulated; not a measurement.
{"formula": "FeV3Sb2(PO4)6", "space_group": "P1", "property": "Bader charges", "method": {"name": "r²SCAN+U (U = 2.5 eV on Fe and 1 eV on V), with Bader's analysis of the density", "program": "our DFT code", "known_error": "In our tests on over 100 crystals, our DFT code's and VASP's mean charges of an element differed by 0.01 e in the median, and by about 0.3 e at most, in perchlorates, where our DFT code's match a calculation with all the electrons."}, "notes": ["Sites are numbered by element in the order of the structure's list, and are given only where an element's atoms differ by 0.05 e or more.", "A Bader charge is not an oxidation state: in a salt it's usually smaller, and in an alloy it also counts how the atoms share the space.", "Our own script averages the atoms' charges, and gives any maximum of the density on a bond between two like atoms of a non-metal or metalloid to those atoms.", "The values leave out spin–orbit coupling.", "The remaining notes are on the crystal's structure and ground state.", "In our tests on oxides, the gap in r²SCAN with a U missed measured ones by 0.5 eV on average, and was about as often too wide as too narrow.", "r²SCAN+U can choose the wrong magnetic order, or give one to a crystal that really has none.", "With a U, an order of the d orbitals can distort a crystal far more than it really does."], "caution": "The crystal's structure or ground state is in some doubt; see the notes after the results.", "structure": {"cell": {"a": 8.574, "b": 8.591, "c": 8.87, "alpha": 61.44, "beta": 89.93, "gamma": 60.08}, "sites": [["Fe", "1a", 0, 0, 0], ["V", "1a", 0.2992, 0.3997, 0.9023], ["V", "1a", 0.5074, 0.9882, 0.5132], ["V", "1a", 0.8011, 0.3997, 0.4021], ["Sb", "1a", 0.1349, 0.7271, 0.4128], ["Sb", "1a", 0.6375, 0.7244, 0.9197], ["P", "1a", 0.1182, 0.4772, 0.219], ["P", "1a", 0.1966, 0.8985, 0.7177], ["P", "1a", 0.4049, 0.8992, 0.2168], ["P", "1a", 0.616, 0.1887, 0.7178], ["P", "1a", 0.6955, 0.1875, 0.219], ["P", "1a", 0.9058, 0.4771, 0.7206], ["O", "1a", 0.0431, 0.104, 0.5484], ["O", "1a", 0.0721, 0.4961, 0.7283], ["O", "1a", 0.0946, 0.6766, 0.2143], ["O", "1a", 0.1463, 0.501, 0.0427], ["O", "1a", 0.1762, 0.8887, 0.8925], ["O", "1a", 0.2262, 0.7054, 0.7252], ["O", "1a", 0.2262, 0.8844, 0.2164], ["O", "1a", 0.2836, 0.283, 0.3867], ["O", "1a", 0.3536, 0.1029, 0.0453], ["O", "1a", 0.3912, 0.8814, 0.7138], ["O", "1a", 0.432, 0.3454, 0.7277], ["O", "1a", 0.4438, 0.8878, 0.3906], ["O", "1a", 0.5409, 0.3073, 0.0478], ["O", "1a", 0.5664, 0.7046, 0.2233], ["O", "1a", 0.5918, 0.0181, 0.7133], ["O", "1a", 0.6513, 0.3073, 0.5459], ["O", "1a", 0.6737, 0.0468, 0.3934], ["O", "1a", 0.7263, 0.344, 0.2263], ["O", "1a", 0.7322, 0.6738, 0.7192], ["O", "1a", 0.7809, 0.0454, 0.8902], ["O", "1a", 0.8507, 0.4979, 0.5471], ["O", "1a", 0.8882, 0.0149, 0.2139], ["O", "1a", 0.9305, 0.4995, 0.2281], ["O", "1a", 0.9354, 0.2824, 0.8918]], "relaxed_in": "r²SCAN+U (U = 2.5 eV on Fe and 1 eV on V)", "starting_structure": "a calculated one from the Materials Project"}, "values": {"mean_charges_e": {"Fe": 2.03, "V": 2.09, "Sb": 2.1, "P": 3.89, "O": -1.5}, "charges_of_unlike_sites_e": {"V1": 2.11, "V2": 2.06, "V3": 2.11, "O1": -1.53, "O2": -1.51, "O3": -1.46, "O4": -1.51, "O5": -1.49, "O6": -1.52, "O7": -1.46, "O8": -1.52, "O9": -1.53, "O10": -1.46, "O11": -1.51, "O12": -1.49, "O13": -1.52, "O14": -1.51, "O15": -1.46, "O16": -1.51, "O17": -1.49, "O18": -1.5, "O19": -1.46, "O20": -1.49, "O21": -1.51, "O22": -1.46, "O23": -1.5, "O24": -1.49}, "mean_basin_volumes_Å3": {"Fe": 7.7, "V": 8.0, "Sb": 20.1, "P": 2.8, "O": 15.7}}, "ground_state": {"method": "r²SCAN+U", "program": "our DFT code", "energy_above_hull_meV_per_atom": 50, "magnetic_order": "ferrimagnetic", "kind_of_order_is_decided_in_this_method": false}, "notes_on_the_results": {"notes": ["The remaining notes are on the crystal's structure and ground state.", "The crystal's relaxation began in space group R3 with 36 atoms in the primitive cell, and didn't keep that symmetry.", "The magnetic order is undecided, since the lowest states are too close to rank with confidence."]}, "run_times": {"this_property": ["Our DFT code, r²SCAN+U single point with Bader charges (36 atoms, 144 k-points, spin-polarised): 6.1 min on 16 vCPUs (AMD EPYC)."]}}